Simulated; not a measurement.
{"formula": "LuFe6Sn6", "space_group": "P6/mmm", "property": "altermagnetism and spin splitting", "method": {"name": "r²SCAN", "program": "dft", "known_error": "Its classing of a given order agreed with a second analysis for all 137 antiferromagnets in our tests, so it is as sure as the calculated order and structure."}, "notes": ["The values leave out spin–orbit coupling.", "The remaining notes are on the crystal's structure and ground state.", "r²SCAN puts the magnetic metals Cr, Fe and Co too low in energy beside many of their compounds, so one that has been made can seem unstable, most of all where that element is among its competing phases. r²SCAN puts grey tin, the reference for Sn, about 0.1 eV per atom too far below white tin, the metal (against the real difference in Mehl et al., arXiv:2010.07168). So a metal's formation energy can be about 0.1 eV too high for each Sn atom, as our fit to measured intermetallics also finds, with a wide scatter. That changes its energy above the hull only where elemental Sn is a competing phase.", "r²SCAN can give a metal moments that are too large, or that the real one lacks, and can choose the wrong order."], "values": {"is_altermagnet": false, "largest_spin_moment_within_a_sphere_μB": 2.71, "best_other_order_less_best_altermagnet_meV_per_magnetic_atom": -297}, "structure": {"cell": {"a": 5.395, "c": 8.932}, "sites": [["Lu", "1a", 0, 0, 0], ["Fe", "6i", 0.5, 0, 0.2468], ["Sn", "2c", "1/3", "2/3", 0], ["Sn", "2d", "1/3", "2/3", 0.5], ["Sn", "2e", 0, 0, 0.3347]], "relaxed_in": "r²SCAN", "starting_structure": "a calculated one from the Materials Project"}, "ground_state": {"method": "r²SCAN", "program": "dft", "energy_above_hull_meV_per_atom": 59, "magnetic_order": "antiferromagnetic"}, "notes_on_the_results": {"notes": ["In the calculated order, spins are parallel out to 2.70 Å, and opposed in all of the Fe–Fe pairs at 4.41 Å and in all at 4.52 Å. The real crystal's pattern can be another.", "It isn't an altermagnet, since an inversion takes one spin's atoms to the other's, which makes the two spins' bands the same at every k-point. Of the orders that were searched, the best altermagnet lies 297 meV per Fe higher. That compares the best order of each sort on the structure and k-points of the search's rougher runs, and so leaves out what each gains by relaxing."]}}